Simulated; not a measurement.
{"formula": "AlSiP3", "space_group": "Pnma", "property": "point defect", "of": {"defect": "Se on P's site", "site": ["P", "4c", 0.1136, 0.25, 0.0878]}, "method": {"name": "HSE06 supercell at one k-point, with the atoms held where r²SCAN left them after a search in PBEsol, and corrected for its size", "program": "VASP 6.6.1, with our DFT code for the band gap and the permittivities, and pydefect 0.10.1 for the correction", "known_error": "Twenty donors' levels were 0.13 eV from measured ones on average, but the eight deeper than 0.1 eV were 0.3 off and the worst 1.2."}, "notes": ["Only the nearest neighbours are listed, so longer bonds may be left out.", "A shallow level's depth isn't the hybrid's own, since the model takes its mass and permittivity from the study in r²SCAN."], "caution": "Some of these results are doubtful; see the notes after them.", "values": {"host_band_gap_eV": 0.87, "stable_charges": [1, 0], "transition_levels": [{"charges": "+1/0", "above_valence_band_eV": 0.86, "below_conduction_band_eV": 0.01, "kind": "shallow donor"}]}, "structure": {"cell": {"a": 5.886, "b": 9.886, "c": 6.114}, "sites": [["Al", "4a", 0, 0, 0], ["Si", "4c", 0.0001, 0.25, 0.4378], ["P", "4c", 0.1136, 0.25, 0.0878], ["P", "8d", 0.1101, 0.0588, 0.6068]], "relaxed_in": "r²SCAN", "starting_structure": "a measured one from the Crystallography Open Database"}, "ground_state": {"method": "r²SCAN", "program": "our DFT code", "energy_above_hull_meV_per_atom": 12, "magnetic_order": "none"}, "notes_on_the_results": {"notes": ["Charges from +1 to −1 were calculated, in a supercell of 80 atoms whose images lie 11.8 Å apart. There, at one mean-value k-point, away from Γ, VASP relaxed 13 defect structures with PBEsol, and then, with r²SCAN, the best at each charge that the defect held. A relaxation stops, often at its first step in the second functional, once it is predicted to gain under 4 meV more in the first or 8 meV in the second, and that gain is counted. One that runs out of steps may have up to 50 meV left. The size correction (after Kumagai and Oba) uses a static permittivity of 15 to 22 by axis. Of two sites it is on the one that is lowest at a charge of +1, by 0.46 eV in PBEsol. Its other charges were started only there, and on another site its levels may differ.", "VASP then ran HSE06 on three of the defect's structures and on the perfect cell, with the atoms held. Those are the states that were stable in r²SCAN or might become so, and the hybrid hasn't tested any other charge. The valence-band top is the perfect cell's highest level, moved by r²SCAN's step from its k-point to the true top, and the gap of 0.9 eV is HSE06's by our DFT code.", "As the Fermi level rises through the gap, the defect's charge goes from +1 to 0. (+1/0) is shallow: no deeper state of its electron was found, and a hydrogen-like model with a calculated band mass of 0.31 free-electron masses binds it by roughly 0.014 eV. No negative state was found to be stable in the gap (though the crossing (+1/−1) lies only 0.15 eV inside the conduction band).", "Counting from the valence-band top, the study from r²SCAN's energies, in the same gap, has (+1/0) shallow, about 0.014 eV from the conduction-band bottom by a hydrogen-like model.", "At a charge of +1, it has 2 Si at 2.35 to 2.40 Å and 2 Al at 2.83 Å, where P had 2 Si at 2.24 to 2.28 Å and 2 Al at 2.62 Å.", "In HSE06 some of the charge is in a band at a charge of 0, so that state is left out.", "These further numbers aren't settled. A state at a charge of 0 isn't counted, since some of the charge is in a band. If it is counted, then by HSE06's own states, at +1, 0 and −1, (+1/0) lies 0.27 eV inside the conduction band. The energy of so spread an electron depends on the cell. At its one k-point, the perfect crystal's lowest empty level lies 0.56 eV above the conduction-band bottom, and the electron gains up to 0.09 eV by exchange with itself.", "The remaining notes are on the crystal's structure and ground state.", "At its size, the gap in r²SCAN is typically 20 to 40% too narrow, by our tests, and can be under half the real one."]}, "run_times": {"this_property": ["Our DFT code, r²SCAN single point (20 atoms, 36 k-points): 7 s on 4 vCPUs (AMD EPYC).", "Our DFT code, HSE06 single point with band energies (20 atoms, 75 k-points, bands at 6 k-points): 4.6 min on 16 vCPUs (AMD EPYC).", "Our DFT code, r²SCAN single point with band energies (20 atoms, 75 k-points, bands at 4 k-points): 11 s on 4 vCPUs (AMD EPYC).", "Our DFT code, r²SCAN DFPT Γ-point phonons, permittivity and Born charges with their ground state (20 atoms, 48 k-points, 280-point k-mesh for the density and further k-points of its own for the field's response): 88 s on 16 vCPUs (AMD EPYC).", "pydefect, finite-size charge corrections, 14 runs: 2 to 4 s each on 4 vCPUs, summing to 42 s.", "Its runs, timed or not, include those on the perfect crystal, and the semilocal search for the defect's structures."]}}